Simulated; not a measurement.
{"formula": "LiOH·H2O", "space_group": "C2/m", "property": "Seebeck coefficient against doping and temperature", "of": {"carriers": "holes"}, "method": {"name": "Boltzmann equation at a constant relaxation time, on HSE06's bands with spin–orbit coupling, as our own script fitted them to its levels and r²SCAN's", "program": "The DFT code and BoltzTraP2 26.3.1", "known_error": "In our only tests with gaps over 1 eV in r²SCAN, on three oxides and TiCoSb, whose gaps reach 2.2 eV, it fell short of all 14 measured coefficients, typically by a third."}, "notes": ["BoltzTraP2 interpolated the bands from 399 k-points that symmetry leaves distinct, and misses further points near the edges by about 1 meV.", "Each mass is that of one parabolic band with as many holes and the same conductivity or Seebeck coefficient.", "The values without an axis are for grains of all orientations side by side. In so low a symmetry the axes are the conductivity's principal ones, which are found anew at each doping and temperature.", "While one sign of carrier conducts, the coefficient depends on how the relaxation time changes with energy, and not on its length. The second set of values has scattering in proportion to the density of states, which in doped crystals missed measurements by more, nearly always falling short, and sometimes had the wrong sign.", "Doping only moves the Fermi level in the static crystal's bands, which is crude at 10²¹ per cm³. Phonon drag and polarons are left out, and whether the crystal can be so doped or so heated isn't calculated.", "The remaining notes are on the crystal's structure and ground state.", "The gap in r²SCAN+rVV10 is typically 20 to 30% too narrow, by our tests."], "caution": "Some of these results are doubtful; see the notes after them.", "structure": {"cell": {"a": 7.25, "b": 8.208, "c": 3.127, "beta": 109.18}, "sites": [["Li", "4g", 0, 0.1524, 0], ["O", "4h", 0, 0.2934, 0.5], ["O", "4i", 0.2158, 0, 0.0976], ["H", "4i", 0.2396, 0, 0.8108], ["H", "8j", 0.1127, 0.3686, 0.6457]], "relaxed_in": "r²SCAN+rVV10", "starting_structure": "a measured one from the Crystallography Open Database"}, "values": {"net_doping_per_cm3": [1e+18, 1e+19, 1e+20, 1e+21], "seebeck_coefficient_microvolt_per_K": {"300 K": [756, 558, 364, 193], "600 K": [847, 649, 451, 255], "900 K": [881, 683, 485, 287]}, "seebeck_coefficient_with_scattering_by_density_of_states_microvolt_per_K": {"300 K": [645, 447, 255, 108], "600 K": [777, 579, 382, 199], "900 K": [839, 641, 443, 250]}, "seebeck_coefficient_by_axis_microvolt_per_K": {"best conducting": {"300 K": [768, 570, 376, 199], "600 K": [848, 649, 451, 254], "900 K": [880, 682, 483, 285]}, "second": {"300 K": [748, 550, 356, 191], "600 K": [850, 651, 453, 259], "900 K": [884, 685, 487, 289]}, "third": {"300 K": [716, 519, 324, 153], "600 K": [816, 618, 420, 228], "900 K": [874, 676, 478, 284]}}, "conductivity_over_relaxation_time_1e18_per_ohm_m_s": {"300 K": [0.0066, 0.066, 0.66, 6.4], "600 K": [0.0056, 0.056, 0.56, 5.4], "900 K": [0.0047, 0.047, 0.47, 4.6]}, "conductivity_over_relaxation_time_by_axis_1e18_per_ohm_m_s": {"best conducting": {"300 K": [0.01, 0.1, 1.0, 10], "600 K": [0.0089, 0.089, 0.89, 8.7], "900 K": [0.0074, 0.074, 0.74, 7.2]}, "second": {"300 K": [0.0085, 0.085, 0.84, 7.8], "600 K": [0.0071, 0.071, 0.71, 6.9], "900 K": [0.006, 0.06, 0.6, 5.9]}, "third": {"300 K": [0.0013, 0.013, 0.13, 1.1], "600 K": [0.00081, 0.0081, 0.08, 0.74], "900 K": [0.00062, 0.0062, 0.062, 0.59]}}, "fermi_level_below_the_valence_band_top_eV": {"300 K": [-0.15, -0.09, -0.03, 0.04], "600 K": [-0.38, -0.26, -0.14, -0.01], "900 K": [-0.62, -0.44, -0.26, -0.08]}, "conductivity_mass_in_electron_masses": {"300 K": [4.3, 4.3, 4.3, 4.4], "600 K": [5.0, 5.0, 5.0, 5.2], "900 K": [6.0, 6.0, 6.0, 6.2]}, "seebeck_mass_in_electron_masses": {"300 K": [7.6, 7.7, 7.9, 9.0], "600 K": [7.7, 7.7, 7.7, 7.6], "900 K": [6.7, 6.7, 6.7, 6.6]}, "highest_power_factor_over_relaxation_time_1e10_W_per_m_K2_s": {"300 K": 24, "600 K": 35, "900 K": 38}, "doping_at_that_power_factor_per_cm3": {"300 K": 1e+21, "600 K": 1e+21, "900 K": 1e+21}, "seebeck_coefficient_at_that_power_factor_microvolt_per_K": {"300 K": 193, "600 K": 255, "900 K": 287}, "gap_of_these_bands_eV": 6.8}, "ground_state": {"method": "r²SCAN+rVV10", "program": "dft", "energy_above_hull_meV_per_atom": 0, "magnetic_order": "none"}, "notes_on_the_results": {"notes": ["The bands are r²SCAN's, corrected by a fit to HSE06's own levels at 76 k-points. Near the edges the fit misses a point that is left out of it by about 1 meV, on average.", "The bands have a gap of 6.80 eV, against a gap of 5.56 eV in r²SCAN with spin–orbit coupling.", "Within 0.3 eV of their top, the valence bands have maxima at the zone-boundary point k = (1, 0, −0.5) (one valley), at the zone-boundary point k = (1, 0, −0.5) (one valley, 0.20 eV lower) and at a point near k = (0.06, 0, −0.19) (2 valleys, 0.29 eV lower). Here k is in the reciprocal axes of the conventional cell. Valleys with a barrier of under 15 meV between them count as one.", "The highest power factor is sought among the dopings of 10¹⁷ to 10²¹ per cm³ that give the coefficient the carriers' own sign, and leave the Fermi level within 0.5 eV of the gap. At 300, 600 and 900 K it is still rising at one of those limits.", "The remaining notes are on the crystal's structure and ground state.", "Learned potentials relaxed some other structures of this formula and put them higher, and DFT didn't calculate them, so one may still be lower."]}, "run_times": {"this_property": ["r²SCAN single point, 2 runs (12 atoms): 5 s (112 k-points) and 10 s (432 k-points) on 4 vCPUs (AMD EPYC).", "r²SCAN single point with band energies (12 atoms, 112 k-points, bands at 209 k-points): 7 s on 16 vCPUs (AMD EPYC).", "r²SCAN single point with band energies (12 atoms, 112 k-points, bands at 20 k-points): 6 s on 4 vCPUs (AMD EPYC).", "r²SCAN+SOC single point with band energies, 4 runs (12 atoms, 112 k-points): from 5 s (bands at 46 k-points) to 10 s (bands at 265 k-points) on 16 vCPUs (AMD EPYC), summing to 29 s.", "Gaussian-process model of a hybrid's correction to the bands, 3 runs: 1 to 2 s each on 4 vCPUs (AMD EPYC), summing to 5 s.", "HSE06+SOC single point with band energies, 2 runs (12 atoms, 81 k-points, light settings): 25 s (bands at 28 k-points) and 27 s (bands at 20 k-points) on 16 vCPUs (AMD EPYC).", "BoltzTraP2, band interpolation and Boltzmann transport (12 atoms, 7 bands, 399 irreducible k-points): 9 s on 4 vCPUs (AMD EPYC).", "BoltzTraP2, band interpolation and search for valleys (12 atoms, 7 bands, 399 irreducible k-points): 6 s on 4 vCPUs (AMD EPYC).", "Together these used 26 vCPU-minutes."]}}